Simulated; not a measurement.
{"molecule": "WO(NMe2)", "what": "How (dimethylamido)oxotungsten ionises, takes up an electron and breaks into ions, in the gas", "formula": "C2H6NOW", "ligands": {"NMe2": "dimethylamido"}, "about": "Each species is calculated as one molecule in vacuum, in its lowest form found. Molecules are chosen to fill series, and some have never been made.", "series": ["The ions of MO(NMe2), in the gas", "The ions of W(O)X, in the gas", "The ions of WOₙ(NMe2), in the gas", "The ions of WO(NMe2)ₙ, in the gas", "Ions by the loss of O from MO(NMe2), in the gas", "Ions by the loss of O from W(O)X, in the gas", "Ions by the loss of O from WO(NMe2)ₙ, in the gas", "Ions by the loss of NMe2 from MO(NMe2), in the gas", "Ions by the loss of X from W(O)X, in the gas", "Ions by the loss of NMe2 from WOₙ(NMe2), in the gas"], "method": {"program": "PySCF 2.15.1, with density fitting. Our own code converges most of its orbitals, by direct minimisation, moves the atoms, and does some of its sums in a faster order.", "structures": "Relaxed in ωB97X-D3(BJ) and def2-TZVP (def2-SVP on C and H past 12 atoms), with core potentials beyond Kr, and with diffuse s and p functions for an anion. Differences of its forces gave the harmonic vibrations. Hirshfeld's charges and spins rest on spherical, spin-restricted Hartree–Fock atoms in their ground configurations, with fractional fillings.", "search": "A neutral's shapes, conformers and spins were searched with the learned potential OrbMol-v2, and then with DFT. Each ion was relaxed in its likely spins, first in def2-SVP, from the neutral's structure, from forms that the potential proposed and, with up to 8 atoms, from stretched and bent ones. NMe2⁺ also started with a hydrogen moved on to the radical's N, O or S. An ion is given in the lowest form that any start reached, even if its bonds changed. Other isomers weren't searched for, and may lie lower.", "energies": "Differences of single points on those structures, with all electrons and scalar relativity (X2C), in x2c-TZVPPall with diffuse s, p and d functions (on H, x2c-TZVPall with a diffuse s). Each electronic state is the lowest found in ωB97X-D3(BJ), and the other methods start from it. Open shells are unrestricted, and so is a singlet where that was found to lower it. The main method is ωB97M-V, whose VV10 term is added after convergence, and B2GP-PLYP is a double hybrid. Each species has the spin that is lowest in ωB97M-V, unless all three other functionals put another lower. PBE0, and r²SCAN more so, tend to spread a hole or an extra electron too widely, which makes such ions too stable. An anion counts only if it holds its electron, in ωB97M-V and at its own structure, since the energy of one that doesn't depends on the basis.", "CCSD(T)": "On BHandHLYP's determinant of the same state, in x2c-QZVPPall with diffuse s to f functions (on H, x2c-TZVPPall with diffuse s and p). The empty orbitals are cut to the natural ones with fillings over about 10⁻⁴, and MP2 adds the rest. The valence is correlated, with the outer core of groups 1 to 12 and the filled d shell of groups 13 and 14. It isn't extrapolated to a complete basis.", "shared_terms": "Every method's value includes the same spin–orbit shift, from two-component X2C with Boettger's screening, in a split-valence basis, with 30% exact and 70% non-collinear Slater exchange, whose spin part is scaled where a transition metal's spin would otherwise change. In tests that scaling itself lowered a state by up to 0.14 eV (2% of an ionisation energy), and which states had it isn't recorded. The shift can also miss much of a degenerate level's lowering, which matters most in small radicals of heavy metals. Adiabatic values and thresholds are for 0 K, with the same unscaled zero-point energies. Vertical ones have none. An affinity is positive where the anion lies below the neutral.", "neutrals_whose_search_was_refined_in_PBE0-D3(BJ)_in_dft": ["WO", "NMe2"]}, "checks_against_measurements": ["On 24 measured vertical ionisation energies of transition metals' compounds (d⁰ and d¹⁰ halides and oxides, metallocenes and two carbonyls), ωB97M-V is off by a mean of 0.22 eV (2.3%), which passes the limit of 5% that was set beforehand, as do its trends. It had no case like this one, so this counts as unchecked.", "On 23 measured adiabatic ionisation energies of transition metals' compounds (small oxides, carbonyls, Cp compounds and three monofluorides), ωB97M-V is off by a mean of 0.22 eV (2.9%), which passes the limit of 5% that was set beforehand, as do its trends. It had no case like this one, so this counts as unchecked.", "On 36 measured adiabatic electron affinities of transition metals' compounds (mostly oxides and carbonyls, with only two halides), ωB97M-V is off by a mean of 0.20 eV (9.8%), which passes the limit of 12% that was set beforehand, as do its trends. It had no case like this one, so this counts as unchecked.", "On 14 measured vertical detachment energies (two thirds of them of metal halides' closed-shell anions), ωB97M-V is off by a mean of 0.13 eV (2.7%), but that is too few to judge. It gave no value for 1 more. Its mean signed error is -2.0%, and its largest is 0.22 eV. Its differences between related molecules are 17% off, and 5 of the 5 that are clearly not zero have the right sign. The other methods' mean errors are PBE0-D3(BJ) 11.1% on 14, r²SCAN-D4 15.0% on 14, B2GP-PLYP-D3(BJ) 5.4% on 14, CCSD(T) 1.2% on 14.", "On 16 measured thresholds of dissociative ionisation (of halomethanes, three hydrides and three carbonyls), ωB97M-V is off by a mean of 0.25 eV (2.1%), which passes the limit of 3% that was set beforehand, as do its trends. It had no case like this one, so this counts as unchecked.", "Vertical affinities and the other thresholds have no check of their own."], "check_of_the_search": "120 of these molecules, of up to 25 atoms, were drawn at random and calculated again from other starts, with twice the search. Of 63 main-group ones, 59 kept their ionisation energies and adiabatic affinity within 0.05 eV (about 0.5% of an ionisation energy), and in 1 a value changed by over 0.2 eV or only one search found the ion. Of 57 with a transition metal, 54 kept their ionisation energies and adiabatic affinity within 0.05 eV (about 0.5% of an ionisation energy), and in none a value changed by over 0.2 eV or only one search found the ion.", "check_in_a_second_code": "Psi4 1.11 repeated ωB97M-V's single points for 56 small molecules drawn at random, from its own first guess and with no search for the electronic state. Of 99 adiabatic ionisation energies and affinities, 88 agree within 0.02 eV (about 0.2% of an ionisation energy, or 1% of an affinity), and 9 differ by over 0.1 eV. In 8 of those Psi4's total energies are the higher, as they would be if it stopped in a higher state. The median difference is 0.3 meV. ", "doubts": ["Some of these results are doubtful; see the notes after them."], "ionisation": {"vertical_ionisation_energy": {"eV": {"ωB97M-V": 7.78, "PBE0-D3(BJ)": 7.67, "r²SCAN-D4": 7.55, "B2GP-PLYP-D3(BJ)": 7.79, "CCSD(T)": 7.67}, "agreement": "They agree on its sign, and span 0.24 eV (3% of ωB97M-V's).", "of_which_eV": {"spin–orbit": 0.0}}, "adiabatic_ionisation_energy": {"eV": {"ωB97M-V": 7.19, "PBE0-D3(BJ)": 7.24, "r²SCAN-D4": 7.11, "B2GP-PLYP-D3(BJ)": 6.96, "CCSD(T)": 7.09}, "agreement": "They agree on its sign, and span 0.28 eV (4% of ωB97M-V's).", "of_which_eV": {"zero-point": 0.03, "spin–orbit": -0.05}}, "the_ion's_relaxation_from_the_neutral's_structure_in_ωB97M-V_eV": -0.57, "the_orbital_that_is_emptied_in_ωB97M-V": {"percent_on": {"W 5d": 65, "N 2p": 18, "O 2p": 8, "H 1s": 4, "beyond the free atoms' filled and partly filled shells": 6}, "rms_radius_Å": 1.6, "without_that_electron_it_is_a": "triplet"}}, "attachment": {"vertical_electron_affinity": {"eV": {"ωB97M-V": 1.17, "PBE0-D3(BJ)": 0.92, "r²SCAN-D4": 0.83, "B2GP-PLYP-D3(BJ)": 1.05, "CCSD(T)": 1.1}, "agreement": "They agree on its sign, and span 0.34 eV (29% of ωB97M-V's).", "of_which_eV": {"spin–orbit": 0.04}}, "adiabatic_electron_affinity": {"eV": {"ωB97M-V": 1.25, "PBE0-D3(BJ)": 0.98, "r²SCAN-D4": 0.86, "B2GP-PLYP-D3(BJ)": 1.13, "CCSD(T)": 1.2}, "agreement": "They agree on its sign, and span 0.39 eV (31% of ωB97M-V's).", "of_which_eV": {"zero-point": 0.04, "spin–orbit": 0.02}}, "anion's_vertical_detachment_energy": {"eV": {"ωB97M-V": 1.33, "PBE0-D3(BJ)": 1.06, "r²SCAN-D4": 0.94, "B2GP-PLYP-D3(BJ)": 1.2, "CCSD(T)": 1.25}, "agreement": "They agree on its sign, and span 0.39 eV (29% of ωB97M-V's).", "of_which_eV": {"spin–orbit": 0.04}}, "the_ion's_relaxation_from_the_neutral's_structure_in_ωB97M-V_eV": -0.06, "the_extra_electron's_orbital_in_the_relaxed_anion_in_ωB97M-V": {"percent_on": {"W 6s": 63, "W 5d": 25, "beyond the free atoms' filled and partly filled shells": 6}, "rms_radius_Å": 2.1, "without_that_electron_it_is_a": "quartet"}}, "breaking": {"a_threshold_is": "The least energy that an electron has to bring, for two parts at rest in their lowest forms. An ion can appear later than that, since no barrier or rate of breaking is calculated, and attachment happens only at the molecule's resonances, which aren't calculated either. A negative threshold means that the step gives out energy. To break a bond into neutrals or an ion pair, an electron usually has to excite the molecule first, which can take several eV more than the energy given. Only the breaks that are listed were calculated, and another, such as one within a ligand or the loss of H2 or HX, may need less.", "breaks": [{"parts": [{"species": "W(NMe2)", "name": "(dimethylamido)tungsten", "spins": {"W(NMe2)": "quartet", "W(NMe2)⁺": "quintet", "W(NMe2)⁻": "quintet"}, "in_ωB97M-V_eV": {"adiabatic ionisation energy": 6.56, "adiabatic electron affinity": 0.42}}, {"species": "O", "name": "oxygen atom", "spins": {"O": "triplet", "O⁺": "quartet", "O⁻": "doublet"}, "in_ωB97M-V_eV": {"adiabatic ionisation energy": 13.79, "adiabatic electron affinity": 1.47}}], "thresholds": [{"bond dissociation energy at 0 K": "WO(NMe2) → W(NMe2) + O", "eV": {"ωB97M-V": 7.14, "PBE0-D3(BJ)": 7.38, "r²SCAN-D4": 7.79, "B2GP-PLYP-D3(BJ)": 7.46, "CCSD(T)": 7.28}, "agreement": "They agree on its sign, and span 0.65 eV (9% of ωB97M-V's).", "of_which_eV": {"zero-point": -0.07, "spin–orbit": -0.12}}, {"dissociative ionisation": "e⁻ + WO(NMe2) → W(NMe2)⁺ + O + 2 e⁻", "eV": {"ωB97M-V": 13.69, "PBE0-D3(BJ)": 13.51, "r²SCAN-D4": 13.8, "B2GP-PLYP-D3(BJ)": 13.87, "CCSD(T)": 13.76}, "agreement": "They agree on its sign, and span 0.36 eV (3% of ωB97M-V's).", "of_which_eV": {"zero-point": -0.07, "spin–orbit": 0.06}, "dissociation_energy_of_WO(NMe2)⁺_into_these_in_ωB97M-V_eV": 6.5}, {"dissociative ionisation": "e⁻ + WO(NMe2) → W(NMe2) + O⁺ + 2 e⁻", "eV": {"ωB97M-V": 20.92, "PBE0-D3(BJ)": 21.2, "r²SCAN-D4": 21.48, "B2GP-PLYP-D3(BJ)": 21.11, "CCSD(T)": 20.78}, "agreement": "They agree on its sign, and span 0.70 eV (3% of ωB97M-V's).", "of_which_eV": {"zero-point": -0.07, "spin–orbit": -0.12}, "dissociation_energy_of_WO(NMe2)⁺_into_these_in_ωB97M-V_eV": 13.73}, {"dissociative attachment": "e⁻ + WO(NMe2) → W(NMe2)⁻ + O", "eV": {"ωB97M-V": 6.72, "PBE0-D3(BJ)": 6.92, "r²SCAN-D4": 7.28, "B2GP-PLYP-D3(BJ)": 7.19, "CCSD(T)": 6.87}, "agreement": "They agree on its sign, and span 0.56 eV (8% of ωB97M-V's).", "of_which_eV": {"zero-point": -0.14, "spin–orbit": 0.02}, "dissociation_energy_of_WO(NMe2)⁻_into_these_in_ωB97M-V_eV": 7.97}, {"dissociative attachment": "e⁻ + WO(NMe2) → W(NMe2) + O⁻", "eV": {"ωB97M-V": 5.67, "PBE0-D3(BJ)": 6.01, "r²SCAN-D4": 6.3, "B2GP-PLYP-D3(BJ)": 6.09, "CCSD(T)": 5.89}, "agreement": "They agree on its sign, and span 0.63 eV (11% of ωB97M-V's).", "of_which_eV": {"zero-point": -0.07, "spin–orbit": -0.12}, "dissociation_energy_of_WO(NMe2)⁻_into_these_in_ωB97M-V_eV": 6.91}, {"ion pair": "e⁻ + WO(NMe2) → W(NMe2)⁺ + O⁻ + e⁻", "eV": {"ωB97M-V": 12.22, "PBE0-D3(BJ)": 12.14, "r²SCAN-D4": 12.31, "B2GP-PLYP-D3(BJ)": 12.49, "CCSD(T)": 12.37}, "agreement": "They agree on its sign, and span 0.35 eV (3% of ωB97M-V's).", "of_which_eV": {"zero-point": -0.07, "spin–orbit": 0.06}}]}, {"parts": [{"species": "WO", "name": "tungsten monoxide", "spins": {"WO": "triplet", "WO⁺": "quartet", "WO⁻": "quartet"}, "in_ωB97M-V_eV": {"adiabatic ionisation energy": 8.07, "adiabatic electron affinity": 0.99}}, {"species": "NMe2", "name": "dimethylaminyl radical", "spins": {"NMe2": "doublet", "NMe2⁺": "singlet", "NMe2⁻": "singlet"}, "in_ωB97M-V_eV": {"adiabatic ionisation energy, to NMe2⁺ (rearranged)": 5.76, "adiabatic electron affinity": 0.47}, "notes": ["NMe2⁺ has 1 stretched or broken C–H bond (1.97 Å) and 1 new N–H contact at a bonding distance (1.02 Å).", "In the search's def2-SVP, the lowest form with the neutral's bonds is a triplet 3.2 eV higher, which may not be a minimum."]}], "thresholds": [{"bond dissociation energy at 0 K": "WO(NMe2) → WO + NMe2", "eV": {"ωB97M-V": 3.42, "PBE0-D3(BJ)": 3.71, "r²SCAN-D4": 3.87, "B2GP-PLYP-D3(BJ)": 3.6, "CCSD(T)": 3.45}, "agreement": "They agree on its sign, and span 0.45 eV (13% of ωB97M-V's).", "of_which_eV": {"zero-point": -0.12, "spin–orbit": 0.01}}, {"dissociative ionisation": "e⁻ + WO(NMe2) → WO⁺ + NMe2 + 2 e⁻", "eV": {"ωB97M-V": 11.49, "PBE0-D3(BJ)": 11.45, "r²SCAN-D4": 11.45, "B2GP-PLYP-D3(BJ)": 11.48, "CCSD(T)": 11.41}, "agreement": "They agree on its sign, and span 0.08 eV (1% of ωB97M-V's).", "of_which_eV": {"zero-point": -0.12, "spin–orbit": 0.05}, "dissociation_energy_of_WO(NMe2)⁺_into_these_in_ωB97M-V_eV": 4.3}, {"dissociative ionisation": "e⁻ + WO(NMe2) → WO + NMe2⁺ (rearranged) + 2 e⁻", "eV": {"ωB97M-V": 9.18, "PBE0-D3(BJ)": 9.59, "r²SCAN-D4": 9.86, "B2GP-PLYP-D3(BJ)": 9.33, "CCSD(T)": 9.18}, "agreement": "They agree on its sign, and span 0.68 eV (7% of ωB97M-V's).", "of_which_eV": {"zero-point": 0.03, "spin–orbit": 0.01}, "dissociation_energy_of_WO(NMe2)⁺_into_these_in_ωB97M-V_eV": 1.99}, {"dissociative attachment": "e⁻ + WO(NMe2) → WO⁻ + NMe2", "eV": {"ωB97M-V": 2.44, "PBE0-D3(BJ)": 2.65, "r²SCAN-D4": 2.7, "B2GP-PLYP-D3(BJ)": 2.76, "CCSD(T)": 2.51}, "agreement": "They agree on its sign, and span 0.32 eV (13% of ωB97M-V's).", "of_which_eV": {"zero-point": -0.13, "spin–orbit": -0.09}, "dissociation_energy_of_WO(NMe2)⁻_into_these_in_ωB97M-V_eV": 3.68}, {"dissociative attachment": "e⁻ + WO(NMe2) → WO + NMe2⁻", "eV": {"ωB97M-V": 2.96, "PBE0-D3(BJ)": 3.31, "r²SCAN-D4": 3.47, "B2GP-PLYP-D3(BJ)": 3.13, "CCSD(T)": 2.93}, "agreement": "They agree on its sign, and span 0.54 eV (18% of ωB97M-V's).", "of_which_eV": {"zero-point": -0.2, "spin–orbit": 0.01}, "dissociation_energy_of_WO(NMe2)⁻_into_these_in_ωB97M-V_eV": 4.2}, {"ion pair": "e⁻ + WO(NMe2) → WO⁻ + NMe2⁺ (rearranged) + e⁻", "eV": {"ωB97M-V": 8.19, "PBE0-D3(BJ)": 8.54, "r²SCAN-D4": 8.7, "B2GP-PLYP-D3(BJ)": 8.49, "CCSD(T)": 8.25}, "agreement": "They agree on its sign, and span 0.51 eV (6% of ωB97M-V's).", "of_which_eV": {"zero-point": 0.02, "spin–orbit": -0.09}}]}], "notes": ["In ωB97M-V the lowest dissociative ionisation here is e⁻ + WO(NMe2) → WO + NMe2⁺ (rearranged) + 2 e⁻, at 9.18 eV. It's the lowest in the other methods too.", "Of the thresholds given, the lowest whose ion keeps its own bonds is e⁻ + WO(NMe2) → WO⁺ + NMe2 + 2 e⁻, at 11.49 eV.", "In ωB97M-V the lowest dissociative attachment here is e⁻ + WO(NMe2) → WO⁻ + NMe2, at 2.44 eV. It's the lowest in the other methods too."]}, "structures": [{"species": "WO(NMe2)", "spin": "quartet", "⟨S²⟩_in_ωB97M-V": 3.76, "spins_relaxed": ["doublet", "quartet"], "electronic_energies_of_other_low_spins_over_this_one_eV": {"doublet": {"ωB97M-V": 0.19, "PBE0-D3(BJ)": 0.31, "r²SCAN-D4": 0.18, "B2GP-PLYP-D3(BJ)": 0.21, "note": "This is a mixture of spins (⟨S²⟩ is 1.22 in ωB97M-V), so the pure doublet's gap may differ much."}}, "starts_relaxed": {"by the learned potential": 34, "by DFT": 2}, "in_ωB97X-D3(BJ)": {"parts": [{"part": "W", "count": 1, "Hirshfeld_charge_e": 0.43, "Hirshfeld_spin": 2.87}, {"part": "O", "count": 1, "distances_Å": {"W–O": 1.701}, "Hirshfeld_charge_e": -0.38, "Hirshfeld_spin": 0.03}, {"part": "NMe2", "count": 1, "distances_Å": {"W–N": 1.949}, "Hirshfeld_charge_e": -0.05, "Hirshfeld_spin": 0.1}], "angles_degrees": {"N–W–O": [134]}, "zero_point_energy_eV": 2.311, "atoms_Å": "W 0.000 0.000 0.000; O 1.249 -1.046 -0.491; C -0.301 2.558 -1.777; N -0.671 1.702 -0.672; C -1.781 2.199 0.128; H 0.533 2.116 -2.324; H 0.003 3.550 -1.421; H -1.141 2.689 -2.471; H -2.694 2.304 -0.470; H -1.545 3.166 0.587; H -2.008 1.497 0.947"}}, {"species": "WO(NMe2)⁺", "spin": "singlet", "⟨S²⟩_in_ωB97M-V": 0.53, "spins_relaxed": ["singlet", "triplet", "quintet"], "electronic_energies_of_other_low_spins_over_this_one_eV": {"triplet": {"ωB97M-V": 0.0, "PBE0-D3(BJ)": -0.11, "r²SCAN-D4": -0.08, "B2GP-PLYP-D3(BJ)": 0.02}}, "starts_relaxed": {"by the learned potential": 36, "by DFT": 5}, "in_ωB97X-D3(BJ)": {"parts": [{"part": "W", "count": 1, "Hirshfeld_charge_e": 0.84, "Hirshfeld_spin": 0.0}, {"part": "O", "count": 1, "distances_Å": {"W–O": 1.65}, "Hirshfeld_charge_e": -0.19, "Hirshfeld_spin": 0.0}, {"part": "NMe2", "count": 1, "distances_Å": {"W–N": 1.832}, "Hirshfeld_charge_e": 0.36, "Hirshfeld_spin": 0.0}], "angles_degrees": {"N–W–O": [102]}, "zero_point_energy_eV": 2.336, "atoms_Å": "W 0.000 0.000 0.000; O 1.254 -0.848 -0.656; C 0.705 1.896 -2.254; N -0.071 1.470 -1.091; C -1.153 2.377 -0.660; H 1.465 1.149 -2.471; H 1.175 2.856 -2.035; H 0.033 2.005 -3.108; H -1.881 2.488 -1.465; H -0.731 3.344 -0.382; H -1.685 1.979 0.219"}}, {"species": "WO(NMe2)⁻", "spin": "triplet", "⟨S²⟩_in_ωB97M-V": 2.03, "spins_relaxed": ["singlet", "triplet", "quintet"], "electronic_energies_of_other_low_spins_over_this_one_eV": {"singlet": {"ωB97M-V": 0.35, "PBE0-D3(BJ)": 0.25, "r²SCAN-D4": -0.02, "B2GP-PLYP-D3(BJ)": 0.25, "note": "This is a mixture of spins (⟨S²⟩ is 0.99 in ωB97M-V), so the pure singlet's gap may differ much. It's probably about twice as large."}}, "starts_relaxed": {"by the learned potential": 48, "by DFT": 7}, "in_ωB97X-D3(BJ)": {"parts": [{"part": "W", "count": 1, "Hirshfeld_charge_e": -0.16, "Hirshfeld_spin": 1.99}, {"part": "O", "count": 1, "distances_Å": {"W–O": 1.727}, "Hirshfeld_charge_e": -0.49, "Hirshfeld_spin": -0.02}, {"part": "NMe2", "count": 1, "distances_Å": {"W–N": 2.007}, "Hirshfeld_charge_e": -0.35, "Hirshfeld_spin": 0.03}], "angles_degrees": {"N–W–O": [141]}, "zero_point_energy_eV": 2.274, "atoms_Å": "W 0.000 0.000 0.000; O 1.229 -1.150 -0.386; C -0.315 2.644 -1.684; N -0.713 1.771 -0.617; C -1.839 2.274 0.136; H 0.538 2.216 -2.215; H -0.020 3.642 -1.312; H -1.129 2.800 -2.414; H -2.736 2.400 -0.495; H -1.621 3.247 0.608; H -2.101 1.572 0.939"}}], "notes_on_the_results": {"doubts": ["The methods disagree on the spin of WO(NMe2)⁺: the triplet is lower in PBE0-D3(BJ) and r²SCAN-D4, by up to 0.11 eV. The relaxed WO(NMe2)⁺ is taken as the singlet in every method.", "In ωB97M-V, WO(NMe2)⁺ is a mixture of spins (⟨S²⟩ is 0.53, against 0.00 for a pure singlet), and no energy is corrected for that.", "The methods disagree on the spin of WO(NMe2)⁻: the singlet is lower in r²SCAN-D4, by up to 0.02 eV. The relaxed WO(NMe2)⁻ is taken as the triplet in every method.", "The methods disagree on the spin of WO: the singlet is lower in r²SCAN-D4, by up to 0.03 eV. The relaxed WO is taken as the triplet in every method.", "In the reference determinant of CCSD(T), WO(NMe2)⁺ at the neutral's structure is a mixture of spins (⟨S²⟩ is 2.28, against 2.00 for a pure triplet), which makes CCSD(T) and B2GP-PLYP-D3(BJ) less sure."]}, "run_times": ["search over shapes, conformers and spins, with the learned potential OrbMol-v2, 2 runs (10 to 11 atoms): 21 to 28 s each on 4 vCPUs (AMD EPYC).", "ωB97X-D3(BJ) relaxations of a neutral species, with its vibrations, and its single points in four functionals and with spin–orbit coupling, and its ions at that structure, its Hartree–Fock orbitals and its dipole in small fields, in PySCF (11 atoms): 1,292 s on 8 vCPUs (AMD EPYC).", "CCSD(T) in a quadruple-zeta basis, in PySCF, 12 runs (10 to 11 atoms): 474 to 1,975 s each on 16 vCPUs (AMD EPYC, Intel Xeon).", "search over the ions' shapes, conformers and spins, with the learned potential OrbMol-v2, 3 runs (9 to 11 atoms): 29 to 78 s each on 4 vCPUs (AMD EPYC).", "ωB97X-D3(BJ) relaxations of a cation, with its vibrations, and its single points in four functionals and with spin–orbit coupling, in PySCF (11 atoms): 987 s on 8 vCPUs (AMD EPYC).", "ωB97X-D3(BJ) relaxations of an anion, with its vibrations, and its single points in four functionals and with spin–orbit coupling, in PySCF (11 atoms): 1,138 s on 8 vCPUs (AMD EPYC).", "ωB97X-D3(BJ) relaxations of a neutral species, with its vibrations, and its single points in four functionals and with spin–orbit coupling, and its ions at that structure, its Hartree–Fock orbitals and its dipole in small fields, in PySCF, 4 runs (1 to 10 atoms): 36 to 1,423 s each on 4 vCPUs (AMD EPYC).", "ωB97X-D3(BJ) relaxations of a cation, with its vibrations, and its single points in four functionals and with spin–orbit coupling, in PySCF, 4 runs (1 to 10 atoms): 7 to 762 s each on 4 vCPUs (AMD EPYC, Intel Xeon).", "ωB97X-D3(BJ) relaxations of an anion, with its vibrations, and its single points in four functionals and with spin–orbit coupling, in PySCF, 4 runs (1 to 10 atoms): 10 to 1,468 s each on 4 vCPUs (AMD EPYC, Intel Xeon).", "CCSD(T) in a quadruple-zeta basis, in PySCF, 9 runs (1 to 9 atoms): 5 to 250 s each on 4 vCPUs (AMD EPYC, Intel Xeon)."]}